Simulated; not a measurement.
{"formula": "K2MnU2Te6", "space_group": "C2/m", "property": "magnetic ground state among collinear orders", "method": {"name": "r²SCAN+rVV10", "program": "dft", "known_error": "On compounds of Ce, Yb and the actinides in our tests, it told rightly whether a magnet has a net moment or is an antiferromagnet in 29 of 41, and gave moments to 30 of 43 that have no magnetic order. Its competing phases and elements may have used any of our builds. Put on one zero, their energies agreed within 0.13 meV per atom in nine of ten, but about one magnetic run in fifty ended in another state."}, "notes": ["The moments are spins alone, and a site's is that within a sphere whose radius is about 0.4 of its atom's shortest bond.", "A label such as Te1 counts that element's sites, in the structure's order.", "The values with spin–orbit coupling rest on a further run, with no atom moved and the spins started along c. All the others leave it out. A small change in an actinide's spin doesn't show that the coupling matters little.", "The polarisation is averaged over about 0.1 eV.", "A partly filled 5f shell has several states in r²SCAN, and a calculation can end in one that is up to 0.1 eV per atom above the lowest, with another gap and another ranking of the magnetic orders. In our tests, r²SCAN's volumes for metals with moments on uranium ran from 4% too small to 7% too large.", "The moments on uranium are the spins alone, without the orbital moment, which opposes the spin and is usually as large or larger. The real moments on uranium, and their order, may be quite different, and in many such metals they vanish.", "r²SCAN+rVV10 can give a metal moments that are too large, or that the real one lacks, and can choose the wrong order."], "caution": "Some of these results are doubtful; see the notes after them.", "values": {"magnetic_order": "ferromagnetic", "kind_of_order_is_decided_in_this_method": false, "net_moment_μB_per_formula_unit": 9.0, "magnetisation_T": 0.26, "site_moments_μB": {"Mn": 4.47, "U": 2.27, "Te1": -0.08, "Te2": -0.08}, "spin_polarisation_at_fermi_level_percent": 100, "whole_band_gap_of_the_insulating_spin_eV": 1.95, "with_spin_orbit": {"sizes_of_spin_moments_μB": {"Mn": 4.47, "U": 2.11}, "net_spin_moment_μB_per_formula_unit": 8.82}, "without_it_on_the_same_k_points": {"sizes_of_spin_moments_μB": {"Mn": 4.47, "U": 2.27}, "net_spin_moment_μB_per_formula_unit": 9.0}, "list_of_orders": [{"order": "spins opposed in none of the Mn–U pairs at 4.31 Å, none of the U–U pairs at 4.33 Å and half at 8.60 Å", "energy_meV_per_magnetic_atom": -3.7}, {"order": "parallel spins", "energy_meV_per_magnetic_atom": 0}, {"order": "spins opposed in none of the Mn–U pairs at 4.31 Å, all of the U–U pairs at 4.33 Å and none at 8.60 Å", "energy_meV_per_magnetic_atom": 9.1}, {"order": "spins opposed in all of the Mn–U pairs at 4.31 Å, all of the U–U pairs at 4.33 Å and none at 8.60 Å", "energy_meV_per_magnetic_atom": 11.7}, {"order": "Mn opposed to U (spins opposed in all of the Mn–U pairs at 4.31 Å, none of the U–U pairs at 4.33 Å and none at 8.60 Å)", "energy_meV_per_magnetic_atom": 58}]}, "structure": {"cell": {"a": 7.533, "b": 12.991, "c": 8.628, "beta": 107.23}, "sites": [["K", "4g", 0, 0.1699, 0], ["Mn", "2c", 0, 0, 0.5], ["U", "4h", 0, 0.3321, 0.5], ["Te", "4i", 0.2578, 0, 0.2924], ["Te", "8j", 0.2342, 0.1596, 0.7064]], "relaxed_in": "r²SCAN+rVV10", "starting_structure": "a calculated one from the Alexandria database"}, "ground_state": {"method": "r²SCAN+rVV10", "program": "dft", "energy_above_hull_meV_per_atom": 59}, "notes_on_the_results": {"notes": ["By their coarse meshes of k-points, the list's energies can be several meV off.", "The magnetic order is undecided, since the lowest states are too close to rank with confidence. One of them has opposed spins and no net moment, and the values are for another.", "This is the lowest state found from 11 collinear starts. The list's distances and energies, per Mn or U atom, are from rougher runs with fewer k-points, on the structure relaxed from parallel spins. With the full k-points, and relaxed only where that promised a gain, the best other state lies within 0.1 meV per Mn or U atom of it. The best other state turns over less often than the simplest orders do, as with two layers up and two down, or unevenly, as with one spin in four. Against parallel spins, the lowest of the simplest lies at +33 meV per Mn or U atom in the rougher runs. The list leaves out further states, from +33 up.", "It is a half-metal, with its gap in the minority spin. DFT can miss strong correlation in the 5f bands of uranium, so the real states at the Fermi level may be quite different.", "The ground state's bands, in r²SCAN+rVV10, touch or overlap only slightly, and that functional can close a real gap."]}}